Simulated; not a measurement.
{"formula": "CuAl", "space_group": "C2/m", "property": "vacancy", "of": {"defect": "Al vacancy", "site": ["Al", "2d", 0, 0.5, 0.5], "charge": 0}, "method": {"name": "r²SCAN supercell, relaxed in a fixed cell", "program": "dft", "known_error": "In 25 pure metals the vacancy's energy was 0.3 eV from the measured one on average and up to 1.1 eV off; no alloy or metallic compound was checked, and of magnetic compounds only two oxides, whose O vacancies were 0.3 and 0.9 eV too high."}, "notes": ["It is in a supercell of 80 atoms that repeats every 10.6 Å.", "In the compound the chemical potential of Al is at most its element's, and wherever it is lower, the vacancy costs less by as much.", "An element's sites are numbered in the order in which the structure lists them."], "values": {"formation_energy_with_its_atom_put_in_its_element_eV": 1.08, "the_same_with_no_atom_moved_eV": 1.28, "element_as": "fcc Al (space group Fm-3m)", "change_of_net_moment_muB": 0.0}, "structure": {"cell": {"a": 11.989, "b": 4.064, "c": 6.859, "beta": 124.98}, "sites": [["Cu", "2a", 0, 0, 0], ["Cu", "4i", 0.1087, 0, 0.4454], ["Cu", "4i", 0.2579, 0, 0.2754], ["Al", "2d", 0, 0.5, 0.5], ["Al", "4i", 0.1558, 0, 0.85], ["Al", "4i", 0.3773, 0, 0.7591]], "relaxed_in": "r²SCAN", "starting_structure": "a measured one from the Crystallography Open Database"}, "ground_state": {"method": "r²SCAN", "program": "dft", "energy_above_hull_meV_per_atom": 0, "magnetic_order": "none"}, "notes_on_the_results": {"notes": ["Of the sites that DFT relaxed, the cheapest is Al1.", "Relaxing moves the nearest atoms: 6 Cu by 0.03 Å inwards on average.", "A learned potential (PET-OMat) gave DFT its first guesses, and found no other low minimum by pushing the atoms around this vacancy. Also relaxed: Al2, 0.36 eV higher (its largest move is Al's 0.16 Å); Al3, 0.62 eV higher (its largest move is Al's 0.17 Å)."]}, "run_times": {"this_property": ["The learned potential PET-OMat, relaxations of a supercell with a vacancy (79 atoms, 3 defect positions): 39 s on 16 vCPUs (Intel Xeon).", "r²SCAN relaxation in a fixed cell, 4 runs (16 k-points, 4 steps): from 2.3 min (80 atoms) to 7.2 min (79 atoms) on 16 vCPUs (AMD EPYC), summing to 19 min.", "r²SCAN single point, 11 runs: from 27 s (10 atoms, 1,176 k-points) to 6.9 min (79 atoms, 147 k-points) on 16 vCPUs (AMD EPYC), summing to 34 min.", "r²SCAN single point (10 atoms, 128 k-points): 15 s on 4 vCPUs (AMD EPYC).", "Together these used 14 vCPU-hours.", "Its runs, timed or not, include those on the perfect crystal, but not any shared ones behind its element's energy."]}}